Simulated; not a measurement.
{"material": "Ir(111) on AlPO₄(10−12) (berlinite structure)", "family": "metal films on oxides and halides", "design": {"metal": "Ir(111)", "substrate": "AlPO4(10-12)"}, "interface": "Ir(111) on AlPO₄(10−12) (berlinite structure)", "metal_structure": "fcc", "model": "A clean film on a clean face, at 0 K. It is strained to a common cell with at least six of its atoms to a layer, and never to a smaller one or a multiple of that, even where the two lattices match, so it usually meets the face at many different sites. The work of adhesion is the work to part them, or twice the metal's surface energy if that is less. The contact angle follows from it by the Young–Dupré equation.", "method": "r²SCAN+rVV10 with PAW, in the DFT code. The learned potential PET-MAD searched for the face's reconstruction and the film's placing, and DFT relaxed the lowest that it found, with the ceramic's lower half held and the film's outer layers rigid. There is no dipole correction. The search had left different reconstructions on the slab's top and its underside, and the film was laid on each. The first is the top's, and the second is the underside's, copied to the top. The work is counted from the more stable interface, which is the second, to the lower of the two bare slabs and of the two free films. The structures, the distances and the work before the sides relax are that interface's. The ceramic's surface energy is that of a slab with the lower of those two reconstructions on both sides, by r²SCAN+rVV10, with its own PAW datasets and a smooth cutoff centred on 540 eV. The metal's surface energy is for the film's own strain, by r²SCAN+rVV10, with its own PAW datasets and a smooth cutoff centred on 570 eV. The crystal was strained in the plane as the film is, and its planes' spacing was relaxed. A slab of eight such planes, with one cell in the plane and so no room to reconstruct, was relaxed along its normal, and counted from that crystal. Left free, its planes had moved sideways by under 0.5 Å. With no strain that method gives 2.95 J/m², against 2.91 at 450 eV in the DFT code. Each material's crystal and the ceramic's surface energy were calculated once beforehand, and aren't among this design's timed runs. The crystals are from the DFT code.", "check_against_measurements": {"summary": "The work of adhesion was compared with published wetting, mostly read at second hand (Harding 1970, Ogino 1973, Li 1992, Gladkikh 2015, and others). Nearly all is of liquid drops, whose works were divided by 0.78, the median ratio of the liquids' measured tensions to the calculated surface energies. On 46 pairs, changes were 0.73 J/m² off, against 0.84 for predicting none, but changes of substrate alone were no better than predicting none, and Fe, Co and Ni on silica came out about 1 J/m² too low. So the least change is supported only for a change of metal. A single contact angle, fitted to all pairs, does better, at 0.60. Pairs that reacted in the laboratory were left out, though some are allowed here, such as Ti on MgO. The angle was not scored, and the height and the barrier are unchecked. Three pairs that were found later, on Y₂O₃ and BaTiO₃, were missed by 0.4 to 0.6 J/m², and leave those figures nearly as they are. Only 16 of the listed crystals were compared, so the rest are unchecked, as are films of Sb, Bi and compounds.", "properties": {"work of adhesion": {"bar": "missed, with an error in a change of 0.73 J/m² where at most 0.45 was allowed, and 73% of signs right where 80% were needed", "least_change_taken_as_resolved": "0.8 J/m²"}}, "failed": {"a work of adhesion's change between two substrates": "an error in a change of 0.68 J/m², against a bar of 0.45 and 0.60 for predicting no change"}}, "caution": "Some of these results are doubtful; see the notes after them.", "work_of_adhesion_J_per_m2": 0.86, "work_to_part_J_per_m2": 0.86, "work_to_part_before_sides_relax_J_per_m2": 1.65, "work_to_part_by_PET_MAD_J_per_m2": 0.54, "given_back_as_sides_relax_J_per_m2": {"film": 0.02, "ceramic": 0.78}, "contact_angle_degrees": 136, "metal_surface_energy_J_per_m2": 3.03, "ceramic_surface_energy_mean_of_both_faces_J_per_m2": 1.08, "first_layer_above_highest_ceramic_atom_angstrom": 2.1, "first_layer_to_nearest_ceramic_atom": {"Ir–O": {"least_angstrom": 2.06, "mean_angstrom": 2.92, "film_atoms": 10, "film_atoms_near_the_least": 2, "near_means_within_angstrom": 0.35}, "Ir–Al": {"least_angstrom": 2.58, "mean_angstrom": 3.59, "film_atoms": 10, "film_atoms_near_the_least": 2, "near_means_within_angstrom": 0.35}, "Ir–P": {"least_angstrom": 3.29, "mean_angstrom": 3.76, "film_atoms": 10, "film_atoms_near_the_least": 3, "near_means_within_angstrom": 0.35}}, "in_the_top_angstrom_of_a_cell_of_the_bare_face": "5 O, for the reconstruction under the film", "area_angstrom2": 67.5, "film_principal_strains": [0.0417, 0.0177], "angle_as_laid_between_film_shortest_in_plane_bond_and_face_shortest_repeat_degrees": 29.4, "k_mesh": [5, 2, 1], "electron_barrier_with_HSE06_edges_eV": 3.61, "ceramic_HSE06_gap_on_its_mesh_eV": 7.84, "barrier_range_over_the_middle_atoms_eV": 0.63, "barrier_definition": "The bulk's HSE06 conduction edge, lined up on the electrostatic potential at the slab's middle atoms, less the slab's r²SCAN+rVV10 Fermi level. The range is the span of those atoms' line-ups. That span is between single sites of a thin, relaxed slab, and isn't the mean's error. In 173 test designs the innermost atoms alone moved the mean by at most about 0.25 eV.", "crystals": ["AlPO₄ is indexed in P3221, with a = 4.892 Å, c = 10.889 Å, as DFT relaxed it. It started from the Crystallography Open Database's entry 9006404, which PET-MAD relaxed first."], "structure_relaxed_by_PET_MAD": {"cell_angstrom": [[-1.635, 4.611, 0.0], [-13.004, -4.611, 0.0], [0.0, 0.0, 28.474]], "elements": ["O", "O", "Al", "P", "O", "O", "O", "O", "Al", "P", "O", "O", "O", "O", "P", "Al", "O", "O", "O", "O", "Al", "P", "O", "O", "O", "O", "Al", "P", "O", "O", "O", "O", "P", "Al", "O", "O", "O", "O", "Al", "P", "O", "O", "O", "O", "Al", "P", "O", "O", "O", "O", "P", "Al", "O", "O", "Ir", "Ir", "Ir", "Ir", "Ir", "Ir", "Ir", "Ir", "Ir", "Ir", "Ir", "Ir", "Ir", "Ir", "Ir", "Ir", "Ir", "Ir", "Ir", "Ir", "Ir", "Ir", "Ir", "Ir", "Ir", "Ir", "Ir", "Ir", "Ir", "Ir", "Ir", "Ir", "Ir", "Ir", "Ir", "Ir", "Ir", "Ir", "Ir", "Ir"], "positions_angstrom": [[-1.717, 0.103, 5.5], [-8.666, -0.375, 5.698], [-10.153, 0.272, 6.578], [-2.865, 0.334, 6.524], [-6.642, 1.108, 6.206], [-12.234, -3.357, 6.301], [-3.799, -0.872, 6.6], [-11.198, -1.119, 6.672], [-0.454, 0.154, 6.848], [-7.737, 0.216, 6.794], [-3.781, 1.554, 6.367], [-9.745, -3.112, 6.532], [-1.946, 0.547, 7.758], [-8.841, 1.001, 7.563], [-11.101, -2.605, 7.008], [-5.375, 2.04, 6.966], [-7.082, -0.817, 7.722], [-1.296, 3.596, 7.93], [-11.295, -2.778, 8.524], [-5.792, 1.951, 8.684], [-7.218, -1.161, 9.461], [-1.533, 3.453, 9.464], [-3.398, -0.469, 9.555], [-10.554, -0.31, 9.564], [-2.412, 2.233, 9.752], [-8.168, -2.576, 9.836], [-11.553, -1.703, 9.888], [-5.867, 2.903, 9.888], [-0.629, 0.097, 9.94], [-8.133, 0.193, 10.118], [-13.194, -1.259, 10.166], [-5.647, -1.241, 10.14], [-9.577, 0.612, 10.32], [-2.253, 0.603, 10.259], [-5.358, 2.148, 11.13], [-11.103, -2.553, 11.371], [-9.884, 0.554, 11.853], [-2.639, 0.664, 11.98], [-5.628, 1.962, 12.835], [-11.363, -2.618, 12.882], [-1.794, 2.636, 13.301], [-7.328, -1.5, 12.038], [-12.115, -3.886, 13.279], [-6.656, 0.574, 13.322], [-8.358, -2.673, 12.923], [-2.644, 1.36, 13.337], [-12.111, -1.385, 13.362], [-5.052, -1.306, 13.283], [-9.957, -2.586, 13.556], [-4.114, 1.796, 13.67], [-6.53, -0.941, 13.229], [-13.65, -0.866, 14.084], [-2.173, 0.323, 14.345], [-7.362, -1.787, 14.285], [-8.46, 5.747, 16.49], [-6.374, 3.894, 16.494], [-11.107, 4.812, 16.502], [-8.962, 2.961, 16.443], [-13.663, 3.913, 16.446], [-11.577, 2.06, 16.471], [-16.237, 3.03, 16.45], [-14.127, 1.141, 16.461], [-18.914, 2.059, 16.459], [-16.773, 0.24, 16.411], [-7.395, 2.654, 18.614], [-6.898, 5.448, 18.624], [-9.982, 1.748, 18.617], [-9.49, 4.471, 18.608], [-12.576, 0.8, 18.623], [-12.102, 3.58, 18.637], [-15.214, -0.093, 18.589], [-14.703, 2.666, 18.611], [-17.76, -1.02, 18.59], [-17.297, 1.718, 18.597], [-7.924, 4.188, 20.76], [-5.807, 2.344, 20.76], [-10.525, 3.266, 20.76], [-8.408, 1.421, 20.76], [-13.126, 2.344, 20.76], [-11.008, 0.499, 20.76], [-15.727, 1.421, 20.76], [-13.609, -0.423, 20.76], [-18.327, 0.499, 20.76], [-16.21, -1.345, 20.76], [-8.469, 5.724, 22.974], [-6.352, 3.88, 22.974], [-11.07, 4.802, 22.974], [-8.952, 2.958, 22.974], [-13.671, 3.88, 22.974], [-11.553, 2.036, 22.974], [-16.272, 2.958, 22.974], [-14.154, 1.114, 22.974], [-18.872, 2.036, 22.974], [-16.754, 0.192, 22.974]]}, "structure_relaxed_by_DFT": {"cell_angstrom": [[-1.635, 4.611, 0.0], [-13.004, -4.611, 0.0], [0.0, 0.0, 28.474]], "elements": ["O", "O", "Al", "P", "O", "O", "O", "O", "Al", "P", "O", "O", "O", "O", "P", "Al", "O", "O", "O", "O", "Al", "P", "O", "O", "O", "O", "Al", "P", "O", "O", "O", "O", "P", "Al", "O", "O", "O", "O", "Al", "P", "O", "O", "O", "O", "Al", "P", "O", "O", "O", "O", "P", "Al", "O", "O", "Ir", "Ir", "Ir", "Ir", "Ir", "Ir", "Ir", "Ir", "Ir", "Ir", "Ir", "Ir", "Ir", "Ir", "Ir", "Ir", "Ir", "Ir", "Ir", "Ir", "Ir", "Ir", "Ir", "Ir", "Ir", "Ir", "Ir", "Ir", "Ir", "Ir", "Ir", "Ir", "Ir", "Ir", "Ir", "Ir", "Ir", "Ir", "Ir", "Ir"], "positions_angstrom": [[-1.717, 0.103, 5.5], [-8.666, -0.375, 5.698], [-10.153, 0.272, 6.578], [-2.865, 0.334, 6.524], [-6.642, 1.108, 6.206], [-12.234, -3.357, 6.301], [-3.799, -0.872, 6.6], [-11.198, -1.119, 6.672], [-0.454, 0.154, 6.848], [-7.737, 0.216, 6.794], [-3.781, 1.554, 6.367], [-9.745, -3.112, 6.532], [-1.946, 0.547, 7.758], [-8.841, 1.001, 7.563], [-11.101, -2.605, 7.008], [-5.375, 2.04, 6.966], [-7.082, -0.817, 7.722], [-1.296, 3.596, 7.93], [-11.295, -2.778, 8.524], [-5.792, 1.951, 8.684], [-7.218, -1.161, 9.461], [-1.533, 3.453, 9.464], [-3.398, -0.469, 9.555], [-10.554, -0.31, 9.564], [-2.412, 2.233, 9.752], [-8.168, -2.576, 9.836], [-11.553, -1.703, 9.888], [-5.867, 2.903, 9.888], [-0.629, 0.097, 9.94], [-8.135, 0.195, 10.102], [-13.193, -1.258, 10.157], [-5.646, -1.233, 10.122], [-9.578, 0.612, 10.328], [-2.257, 0.601, 10.26], [-5.363, 2.148, 11.125], [-11.096, -2.58, 11.339], [-9.881, 0.552, 11.856], [-2.71, 0.617, 11.946], [-5.64, 1.981, 12.842], [-11.376, -2.628, 12.852], [-1.814, 2.633, 13.129], [-7.349, -1.501, 12.008], [-12.13, -3.893, 13.249], [-6.684, 0.592, 13.263], [-8.359, -2.679, 12.941], [-2.656, 1.363, 13.282], [-12.14, -1.39, 13.289], [-5.065, -1.274, 13.231], [-9.975, -2.578, 13.536], [-4.115, 1.805, 13.661], [-6.545, -0.923, 13.185], [-13.7, -0.905, 14.017], [-2.135, 0.345, 14.283], [-7.362, -1.762, 14.25], [-8.451, 5.771, 16.405], [-6.352, 3.923, 16.406], [-11.079, 4.837, 16.404], [-8.942, 2.989, 16.381], [-13.636, 3.94, 16.374], [-11.553, 2.084, 16.384], [-16.208, 3.048, 16.359], [-14.128, 1.177, 16.38], [-18.892, 2.074, 16.364], [-16.749, 0.27, 16.336], [-7.372, 2.692, 18.52], [-6.877, 5.464, 18.525], [-9.968, 1.763, 18.523], [-9.483, 4.512, 18.516], [-12.576, 0.848, 18.524], [-12.086, 3.595, 18.534], [-15.192, -0.064, 18.504], [-14.679, 2.675, 18.522], [-17.746, -0.991, 18.49], [-17.284, 1.769, 18.498], [-7.908, 4.21, 20.655], [-5.791, 2.366, 20.655], [-10.509, 3.288, 20.655], [-8.391, 1.444, 20.655], [-13.11, 2.366, 20.655], [-10.992, 0.522, 20.655], [-15.711, 1.444, 20.655], [-13.593, -0.4, 20.655], [-18.311, 0.522, 20.655], [-16.194, -1.322, 20.655], [-8.453, 5.747, 22.869], [-6.336, 3.903, 22.869], [-11.054, 4.825, 22.869], [-8.936, 2.981, 22.869], [-13.655, 3.903, 22.869], [-11.537, 2.059, 22.869], [-16.255, 2.981, 22.869], [-14.138, 1.137, 22.869], [-18.856, 2.059, 22.869], [-16.738, 0.215, 22.869]]}, "notes_on_the_results": {"warnings": ["The face's reconstructions come from short searches, so the film or the bare face may prefer yet another.", "To fit the cell, the film's area is enlarged by over 5%. The metal's surface energy is that strained film's. The comparison with measurements used unstrained ones, so it doesn't test this one.", "The work to part, the contact angle and any cap on the work of adhesion are the strained film's too. A thick film or a drop would shed the strain, and its values would need a less strained cell."]}, "run_times": ["search of a film's placings with PET-MAD (94 atoms): 163 s on 16 vCPUs (AMD EPYC).", "r²SCAN+rVV10 relaxation of a slab, 5 runs (40 to 94 atoms): 36 to 263 s each on 16 vCPUs (AMD EPYC).", "r²SCAN+rVV10 single point of a bare slab, 2 runs (54 atoms): 23 to 27 s each on 16 vCPUs (Intel Xeon).", "r²SCAN+rVV10 single point of a bare film in the DFT code, 2 runs (40 atoms): 57 to 83 s each on 16 vCPUs (Intel Xeon).", "r²SCAN+rVV10 single point of a joined cell, 2 runs (94 atoms): 45 to 102 s each on 16 vCPUs (AMD EPYC, Intel Xeon).", "r²SCAN+rVV10 single point of a crystal (18 atoms): 8 s on 16 vCPUs (Intel Xeon).", "HSE06 single point of a crystal (18 atoms): 23 s on 16 vCPUs (Intel Xeon).", "search of a film's placings with PET-MAD (94 atoms): 113 s on 16 vCPUs (AMD EPYC).", "r²SCAN+rVV10 relaxation of a joined cell (94 atoms): 239 s on 16 vCPUs (Intel Xeon).", "r²SCAN+rVV10 relaxation of a bare slab, 3 runs (54 atoms): 69 to 559 s each on 16 vCPUs (Intel Xeon).", "r²SCAN+rVV10 relaxation of a bare film in the DFT code, 2 runs (40 atoms): 170 to 390 s each on 16 vCPUs (Intel Xeon).", "r²SCAN+rVV10 relaxation of a metal's crystal and slab, 4 runs (8 atoms): 30 to 70 s each on 16 vCPUs (AMD EPYC, Intel Xeon)."]}